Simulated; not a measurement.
{"material": "amorphous Ge₁₄Se₄₇Te₃₉", "nominal_atomic_percent": {"Ge": 14.0, "Se": 47.0, "Te": 39.0}, "how_its_cells_were_made": "A learned potential (a NEP) cooled 6 melts of about 100 atoms (starting temperature 1200 K) at 0.7 K/ps, under 0.3 GPa, and another, PET-MAD, annealed them. VASP, in r²SCAN+rVV10 without spin, then relaxed each glass's atoms and volume at 0 K. The melts were cooled under a load, which was chosen to bring six trial glasses near their measured densities. So fast a quench leaves more disorder than a real glass has, and the composition may really crystallise or unmix.", "cell": "Number 1 of 6. One cell's values scatter about the glass's.", "atoms_in_the_cell": {"Ge": 14, "Se": 47, "Te": 39}, "structure": {"method": "A learned potential's quench, last relaxed in r²SCAN+rVV10 by our DFT code.", "cubic_cell_side_angstrom": 14.846, "positions_angstrom": {"Ge": [[4.56, 0.06, 14.51], [8.86, 0.43, 10.89], [11.76, 1.18, 9.09], [13.5, 3.58, 9.82], [6.98, 4.12, 4.74], [11.23, 10.63, 5.24], [8.56, 5.59, 1.79], [6.4, 2.51, 1.51], [7.46, 11.71, 10.87], [2.64, 2.76, 0.73], [2.44, 1.55, 12.11], [12.46, 14.12, 6.0], [2.5, 12.39, 12.9], [12.34, 10.48, 2.22]], "Se": [[2.89, 11.1, 10.95], [11.48, 1.3, 6.75], [11.12, 3.44, 9.45], [6.64, 0.28, 0.73], [5.21, 0.79, 7.97], [1.43, 3.78, 2.49], [5.53, 4.61, 6.53], [7.91, 6.87, 14.68], [1.45, 3.19, 13.55], [9.23, 3.77, 5.26], [8.58, 3.33, 1.04], [6.11, 11.78, 8.89], [13.3, 10.68, 8.87], [13.83, 4.84, 11.82], [5.32, 4.14, 10.25], [6.64, 5.9, 3.18], [10.76, 12.56, 6.55], [4.73, 1.35, 12.55], [14.74, 4.28, 7.93], [10.39, 0.65, 3.39], [2.79, 0.46, 1.19], [2.83, 9.69, 0.27], [9.0, 13.66, 2.84], [6.11, 2.08, 3.83], [4.55, 12.61, 14.09], [8.21, 5.16, 11.18], [12.41, 12.44, 0.83], [6.27, 10.26, 12.33], [4.72, 3.92, 0.57], [12.49, 14.44, 3.62], [8.05, 1.97, 9.26], [10.72, 14.11, 10.05], [2.22, 2.15, 9.83], [1.98, 5.95, 5.72], [1.21, 14.31, 12.25], [7.43, 13.77, 12.02], [1.07, 11.14, 14.38], [8.66, 5.89, 7.85], [13.9, 1.26, 10.08], [10.18, 10.08, 3.16], [3.71, 8.82, 3.15], [10.66, 6.21, 2.51], [11.02, 8.86, 6.77], [9.68, 10.87, 10.43], [13.43, 11.04, 4.29], [9.19, 1.91, 12.71], [13.84, 8.78, 1.51]], "Te": [[5.78, 5.63, 12.35], [12.48, 3.91, 0.32], [12.47, 3.63, 3.09], [11.24, 11.72, 13.46], [1.52, 9.88, 3.91], [2.23, 7.3, 14.54], [10.59, 9.12, 14.15], [13.09, 7.86, 14.0], [4.08, 13.04, 9.74], [3.57, 4.07, 4.87], [12.58, 5.32, 6.69], [7.12, 13.14, 4.51], [4.09, 7.68, 8.87], [4.39, 8.62, 5.64], [13.91, 10.59, 11.3], [2.99, 4.69, 9.43], [6.47, 8.68, 0.97], [12.94, 1.41, 14.21], [7.66, 10.73, 14.47], [10.39, 0.37, 14.33], [0.46, 8.11, 11.09], [3.58, 0.38, 6.12], [12.14, 6.7, 11.13], [9.86, 6.31, 5.46], [3.41, 7.39, 11.99], [13.44, 7.73, 5.65], [3.63, 12.4, 6.1], [0.6, 6.8, 3.75], [0.52, 11.49, 7.52], [14.75, 14.15, 7.16], [7.1, 8.66, 5.01], [10.21, 5.26, 12.69], [9.17, 8.41, 10.96], [14.62, 1.87, 3.22], [7.67, 8.05, 8.63], [7.95, 11.01, 6.11], [1.38, 8.18, 8.46], [2.64, 12.44, 3.52], [7.71, 0.49, 7.2]]}}, "density": {"method": "The volume that VASP's r²SCAN+rVV10 gave after the learned potential's quench.", "known_error": "It was about 4% under the measured density in 32 chalcogenide glasses and films.", "g_per_cm3": 4.92}, "thermal_conductivity": {"method": "Calculated by the harmonic theory of Allen and Feldman, in r²SCAN+rVV10 without spin, by our plane-wave PAW DFT code. That relaxed the cell's atoms again at its volume, to 0.003 eV/Å, and found its force constants by perturbation theory, at 300 eV and Γ. They were interpolated to 4×4×4 wavevectors. The long-ranged forces of the Born charges are left out in this cell, where the filled and empty levels at that k-point, which may be a defect's, lie within 0.5 eV, and the levels there are smeared by 0.05 eV. A mode's diffusivity sums its couplings to the others by the heat flux, and we gave that sum's delta function a Gaussian's standard deviation of 0.31 meV, which is four spacings of the lower half of the modes. The modes have Bose–Einstein statistics, and the structure is frozen at every temperature. Anharmonicity, the long free paths of sound waves, any electrons' heat and a film's interfaces are left out.", "known_error": "It usually reads low, and it failed its check on changes. For about 35 chalcogenide glasses and films at room temperature, it gave a median of about 0.75 of the measured value, and 0.6 to 1.15 for eight in ten. Most bulk selenides read about 0.7, as did Ge₂Sb₂Te₅, the best-measured film, while one laboratory's films and two Te-rich glasses mostly read high. It followed the changes among bulk Ge–Ga–Se glasses, but among like tellurides it did worse than assuming none. Other temperatures are unchecked, and many such glasses soften or crystallise below 600 K.", "at_300_k_w_per_m_k": 0.132, "along_x_y_and_z_at_300_k_w_per_m_k": [0.135, 0.135, 0.127], "by_temperature_w_per_m_k": {"100 K": 0.125, "150 K": 0.129, "200 K": 0.131, "250 K": 0.132, "300 K": 0.132, "400 K": 0.133, "500 K": 0.133, "600 K": 0.133}}, "run_times": ["r²SCAN+rVV10 relaxation, perturbation theory and Allen–Feldman sums in our DFT code (100 atoms): 3,318 s on 16 vCPUs (AMD EPYC)."]}